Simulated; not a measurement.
{"material": "amorphous Si₇₀Y₃₀ oxide", "family": "silicate glasses and oxynitrides", "design": {"base": "Si", "second": "Y", "second_percent": 30, "third": null, "third_percent": 0, "fourth": null, "fourth_percent": 0, "nitrogen": 0}, "nominal_atomic_percent": {"O": 64.91, "Si": 24.56, "Y": 10.53}, "method": "The learned potential PET-MAD-S 1.6 cooled 6 melts of about 98 atoms (starting temperature 4000 to 4400 K) at 87 to 96 K/ps, with its pressure corrected to DFT's, to 45% of their starting temperature, and then to 300 K in a few ps. r²SCAN+rVV10 then relaxed each glass's atoms and volume at 0 K. Springs kept the hot anions from pairing. So fast a quench leaves more disorder than a real glass has, and the composition may really crystallise or unmix. VASP then calculated the cells in r²SCAN+rVV10 at one k-point, without spin. A cell counts as relaxed if no force is over 0.15 eV/Å. A learned potential proposes how the ions follow a strain or a field, and directions in which it slides are pinned. That can leave one cell's modulus a fifth too high. The moduli are Voigt's averages, an upper bound. Neighbours are counted within 1.32 times the cation's usual distance to its three nearest anions, and their means are over the cations. The mean bond length averages each kind of bond's median. The formation energy is from the elements' crystals and molecules, whose runs had their own cutoff and k-meshes, with no correction. The electrons' responses are plain r²SCAN's. The spectrum is of independent electrons on a finer mesh, with the empty bands raised by HSE06's shift. Tauc's line is fitted where α is 30,000 to 200,000 per cm, and no gap is given where it ends well below the cells' lowest transitions. The index is at 633 nm, from ε∞ in a finite field, with that spectrum's dispersion.", "check_against_measurements": {"summary": "Against measurements on dense films and bulk glasses of oxides and oxynitrides, this method's mean error, and its root-mean-square error in a change, were: density 1% low and 5% (45 cases); Young's modulus 18% low and 21% (29 cases); index 1% high and 3% (34 cases); dielectric constant κ 3% low and 37% (76 cases); Tauc gap 13% low and 23% (31 cases, and 1 with no value). Over amorphous materials of all sorts, they were 1% high and 2% for 50 bond lengths, and 1% high and 13% for 53 coordination numbers. No formation energy or thermal conductivity was compared.", "properties": {"density": {"bar": "met", "least_change_taken_as_resolved": "12%"}, "Young's modulus": {"bar": "missed, with an error in a change of 21% (23% among films), against a bar of 11% and 64% for predicting no change", "least_change_taken_as_resolved": "26%"}, "refractive index": {"bar": "missed, with an error in a change of 4.1% among films, against a bar of 3.5% and 19% for predicting no change", "least_change_taken_as_resolved": "7%"}, "dielectric constant κ": {"bar": "missed, with an error in a change of 37% (45% among films), against a bar of 15% and 90% for predicting no change", "least_change_taken_as_resolved": "45%"}, "Tauc gap": {"bar": "missed, with an error in a change of 23%, against a bar of 9% and 39% for predicting no change", "least_change_taken_as_resolved": "26%"}, "mean bond length": {"bar": "missed, with an error in a change of 2.7% among films, against a bar of 2% and 22% for predicting no change", "least_change_taken_as_resolved": "4%"}, "mean coordination number": {"bar": "missed, with an error in a change of 13% (15% among films), against a bar of 10% and 69% for predicting no change", "least_change_taken_as_resolved": "17%"}}}, "density_g_per_cm3": {"mean": 3.259, "standard_error": 0.048, "cells": 6}, "youngs_modulus_gpa": {"mean": 79.232, "standard_error": 5.208, "cells": 5}, "refractive_index": {"mean": 1.635, "standard_error": 0.01, "cells": 4}, "static_dielectric_constant": {"mean": 7.622, "standard_error": 0.144, "cells": 4}, "tauc_gap_ev": {"mean": 6.69, "standard_error": 0.076, "cells": 4}, "mean_coordination": {"mean": 4.729, "standard_error": 0.04, "cells": 6}, "mean_bond_length_angstrom": {"mean": 1.904, "standard_error": 0.009, "cells": 6}, "formation_energy_ev_per_atom": {"mean": -3.225, "standard_error": 0.009, "cells": 6}, "reuss_lower_bound_on_youngs_modulus_gpa": 71.151, "neighbours": {"O": {"Si": {"number": 1.522, "median_distance_angstrom": 1.625}, "Y": {"number": 1.034, "median_distance_angstrom": 2.315}}, "Si": {"O": {"number": 4.021, "median_distance_angstrom": 1.625}}, "Y": {"O": {"number": 6.387, "median_distance_angstrom": 2.315}}}, "spectrum": {"note": "Near and below the gap it includes the defect states that so fast a quench leaves.", "photon_energy_ev": [5.7, 6.2, 6.7, 7.2, 7.7, 8.2, 8.7, 9.2, 9.7], "epsilon_2": [0.0, 0.004, 0.033, 0.142, 0.441, 0.945, 1.661, 1.982, 2.213]}, "notes_on_the_results": {"remarks": ["Cell 6 gave no elastic constants. They came out unstable, which this method's noise can cause.", "HSE06's highest filled and lowest empty levels at Γ, which may be a defect's, lie 5.71, 6.32, 5.99, 6.05 eV apart in the cells. It puts the six levels on each side of the gap 1.20 eV further apart, on average, than r²SCAN does.", "Tauc's line is fitted to the cells' mean r²SCAN spectrum of independent electrons, raised by that much, where α is 30,000 to 200,000 cm⁻¹. α first reaches 10,000 cm⁻¹ at 6.90 eV and 100,000 cm⁻¹ at 7.80 eV.", "The cells' own indices are 1.629, 1.654, 1.611, 1.648, and those cells' mean density is 3.205 g/cm³."]}, "run_times": ["melt and quench on the learned potential PET-MAD-S 1.6 (with VASP's single points, to correct its pressure), 6 runs (97 to 102 atoms): 4,743 to 5,230 s each on 4 vCPUs (Intel Xeon).", "r²SCAN+rVV10 relaxation in VASP, 6 runs (97 to 102 atoms): 243 to 2,126 s each on 16 vCPUs (AMD EPYC, Intel Xeon).", "r²SCAN response to a field in VASP, 4 runs (97 atoms): 1,124 to 2,224 s each on 16 vCPUs (AMD EPYC).", "r²SCAN+rVV10 force constants in VASP, 4 runs (97 atoms): 371 to 760 s each on 16 vCPUs (AMD EPYC, Intel Xeon).", "r²SCAN+rVV10 elastic constants in VASP, 5 runs (97 to 102 atoms): 718 to 1,351 s each on 16 vCPUs (AMD EPYC).", "HSE06 levels in VASP, 4 runs (97 atoms): 129 to 435 s each on 16 vCPUs (AMD EPYC, Intel Xeon).", "r²SCAN optical spectrum in VASP, 4 runs (97 atoms): 457 to 766 s each on 16 vCPUs (AMD EPYC, Intel Xeon).", "r²SCAN response to a field in VASP (again, by damped steps, as the Born charges had missed their sum rule) (97 atoms): 3,181 s on 16 vCPUs (AMD EPYC).", "r²SCAN+rVV10 elastic constants in VASP, with no result: 1,025 s on 16 vCPUs (Intel Xeon)."]}